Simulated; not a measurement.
{"fragment": "(CH3)3CNH2", "formula": "C4H11N", "covered_by": "NH*, 8 in the cell, or 7.9 a nm²", "face": "Ru(0001)", "about": "Part of a network of reactions for the thermal atomic layer deposition of Ru on itself. The slab was cut from the crystal at rev-vdW-DF2's lattice (a = 2.711, c = 4.276 Å), and is 6.4 Å thick, with its lowest 50% of atoms held. In rev-vdW-DF2's tests of this slab with Cl, CO and an adatom, a finer k-mesh than the energies' moved an energy of adsorption by up to 0.01 eV (0.5%), a wider cell (where the site was the same) by 0.01 eV (0.6%), and more held layers by 0.07 eV (3.3%), where the percentages are of those energies' mean size.", "method": "Plane-wave PAW DFT in our DFT code. rev-vdW-DF2 made the structures and vibrations, from starts that learned potentials proposed, and r²SCAN+rVV10, optB88-vdW and RPBE are single points on those structures. optB88-vdW is close kin to rev-vdW-DF2, so their agreement shows little. RPBE has no dispersion, so it binds large fragments too weakly, to the slab and to each other. A star marks what is adsorbed. Energies are electronic, with no zero-point energy unless they say so. PET-MAD ran with D3 dispersion. The slab is Ru64, with its lowest 32 atoms held, in a cell of 1.02 nm² by 27.5 Å, with a dipole correction. Its k-mesh is 2×2 shifted for structures and 3×3 shifted for energies, which are extrapolated from a Gaussian smearing of 0.2 eV. Each energy had a search for lower electronic states. rev-vdW-DF2's also tested for a magnet, and the other methods have spin only where it found one. In a bond or a structure the slab's atoms are marked (s) and the layer's (l), and z is from the slab's highest atom under the layer alone. Atoms count as bonded within 1.22 times the sum of their covalent radii plus 0.1 Å, and hollows of different stacking aren't told apart. Wavenumbers are with the slab held still, so by the reduced mass the stretch of a bond to one of its atoms is too low, by up to about half where that atom is much the lighter. The layer is held still too, so the stretch of a heavy atom's bond to one of its light atoms can be several times too low. The layer's copies are spectators, and whatever the equation names is added to them. Every structure has that same count, which stay whole on the slab but are arranged anew, and its energy is taken against the layer alone, as its own search arranged it, which needn't be the lowest way. What is added can squeeze the spectators into the rest of a small cell, which can cost more than on a wide face at this coverage. Only a metal atom that is added, bare or in a complex, may bond to spectators, and not if one of its ligands is their like. Any other bond to one counts as another species, and so as another step. Whether such a layer would form, or last at a process's temperature, isn't tested here.", "the_layer_alone_in_rev-vdW-DF2": {"copies_by_their_bonds": {"N to 3 Ru": 8}}, "known_errors": ["Against 9 binding energies of H, O and small molecules on Ru, Rh and Ir, derived from measurements, the mean absolute error was 0.33 eV (29% of the mean size) in rev-vdW-DF2, 0.49 (43%) in r²SCAN+rVV10, 0.33 (29%) in optB88-vdW and 0.29 (25%) in RPBE. In rev-vdW-DF2, all of them were too strong. RPBE's error is mostly that of NH₃ and two alkanes, which it binds too weakly or not at all. In rev-vdW-DF2, 7 differences between them of over 0.2 eV (0.61 on average) were 25% off, and 100% had the right sign. So rev-vdW-DF2 missed our pass mark (0.2 eV and 25%, with differences under 50% off and 85% right in sign). Trends between faces are barely tested. No measured case had a halogen, a precursor or a large ligand, or was on Mo or a compound.", "That check is of clean faces. Among spectators only two values were checked, water's binding among O on Ru and CO's barrier to burning among O on Rh (with 0.44 of a layer, against the measured 0.5), and the mean absolute error was 0.18 eV (20% of the mean size) in rev-vdW-DF2, 0.33 (37%) in r²SCAN+rVV10, 0.18 (21%) in optB88-vdW and 0.27 (30%) in RPBE. These are too few for a pass.", "A lower arrangement may exist. A fragment that is no step's reactant has seldom had such a start.", "Of 161 random states and tops on covered faces, a search twice as long from another seed found one lower by over 0.1 eV for 29 (18%), by 1.12 eV at most, and only a higher one for 25. It found one for 1 of the 2 that had none.", "In 14 random cases with no spin in the narrower cells, VASP's r²SCAN+rVV10 gave the saddles' heights over their two ends within 0.008 eV of this program's on average (1.0% of their mean size), and 0.04 eV at worst."], "search": "The learned potential PET-MAD relaxed 72 starts, and then 32 changes to the lowest. Another learned potential relaxed the lowest again. DFT relaxed 5 of the proposed structures.", "reaction": "(CH3)3CNH2(g) → (CH3)3CNH2*", "its_energy_eV": {"covered": {"rev-vdW-DF2": -0.78, "r²SCAN+rVV10": -1.12, "optB88-vdW": -0.85, "RPBE": 0.74, "range": "1.86 eV, 213% of their mean size (0.34 eV without RPBE)", "signs": "differ, but only by RPBE's"}, "clean": {"rev-vdW-DF2": -1.44, "r²SCAN+rVV10": -1.65, "optB88-vdW": -1.48, "RPBE": -0.3}}, "rise_from_the_clean_face_eV": {"rev-vdW-DF2": 0.66, "r²SCAN+rVV10": 0.53, "optB88-vdW": 0.64, "RPBE": 1.05, "range": "0.52 eV, 72% of their mean size (0.13 eV without RPBE)", "signs": "agree"}, "in_rev-vdW-DF2": {"bonded": "N to 1 Ru", "bonded_on_the_clean_face": "N to 1 Ru", "bonds_to_the_slab_Å": {"N14–Ru(s)": [2.26]}, "own_bonds_Å": {"C1–C5": 1.54, "C5–C6": 1.53, "C5–C10": 1.53, "C5–N14": 1.5}, "bader_charge_e": 0.07, "bader_charges_e": {"C1": 0.02, "C5": 0.33, "C6": 0.0, "C10": 0.0, "N14": -0.98}, "work_function_eV": {"the_layer_alone": 3.14, "with_it": 2.75}, "wavenumbers_cm-1": "51 77 97 131 144 187 241 280 293 327 360 402 432 514 582 738 871 904 916 927 991 992 1055 1108 1182 1228 1304 1337 1344 1368 1412 1423 1429 1435 1452 1456 1548 2889 2911 2919 2961 2974 2986 2990 2995 3002 3290 3364", "to_the_nearest_spectators_Å": ["H15–N(l) 2.18", "H16–N(l) 2.35", "H16–N(l) 2.53"], "structure_Å": "C1 0.00 0.00 4.60; H2 0.66 0.87 4.75; H3 0.06 -0.63 5.50; H4 -1.04 0.37 4.50; C5 0.41 -0.80 3.35; C6 1.85 -1.30 3.50; H7 2.22 -1.71 2.55; H8 2.52 -0.47 3.79; H9 1.90 -2.07 4.29; C10 -0.57 -1.94 3.13; H11 -0.29 -2.55 2.25; H12 -1.59 -1.56 2.95; H13 -0.60 -2.60 4.01; N14 0.36 0.13 2.17; H15 -0.53 0.65 2.20; H16 1.11 0.83 2.27; Ru(s) 0.42 -0.09 -0.08; N(l) -2.33 1.49 1.31; N(l) 3.15 1.49 1.30; N(l) 0.42 3.01 1.19"}, "run_times": ["a search for a fragment's layers with the learned potential PET-MAD (104 atoms): 1,012 s on 16 vCPUs (AMD EPYC).", "anneals by molecular dynamics, and relaxations with a learned potential, and not DFT (80 atoms): 94 s on one shared H100.", "relaxations with a learned potential, and not DFT, 2 runs (80 to 96 atoms): 1 to 2 s each on one shared H100.", "rev-vdW-DF2 relaxation of a slab in our DFT code, 10 runs (80 to 96 atoms): 38 to 455 s each on 16 vCPUs (AMD EPYC, Intel Xeon).", "rev-vdW-DF2 single point on a slab in our DFT code, with a search for lower electronic states, 4 runs (80 to 96 atoms): 22 to 661 s each on 16 vCPUs (AMD EPYC, Intel Xeon).", "a search for a fragment's poses with the learned potential PET-MAD (80 atoms): 494 s on 16 vCPUs (AMD EPYC).", "a search for a fragment's poses among spectators with the learned potential PET-MAD (96 atoms): 282 s on 16 vCPUs (AMD EPYC).", "r²SCAN+rVV10 single point on a slab in our DFT code, with a search for lower electronic states, 2 runs (80 to 96 atoms): 248 to 320 s each on 16 vCPUs (AMD EPYC, Intel Xeon).", "optB88-vdW single point on a slab in our DFT code, with a search for lower electronic states, 2 runs (80 to 96 atoms): 57 to 65 s each on 16 vCPUs (AMD EPYC).", "RPBE single point on a slab in our DFT code, with a search for lower electronic states, 2 runs (80 to 96 atoms): 69 to 77 s each on 16 vCPUs (AMD EPYC, Intel Xeon).", "rev-vdW-DF2 force constants of an adsorbate by finite differences in our DFT code, 3 runs (96 atoms): 734 to 1,405 s each on 16 vCPUs (Intel Xeon)."]}